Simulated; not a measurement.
{"formula": "Bi2TeS2", "space_group": "R3m", "property": "point defect", "of": {"defect": "Te on Bi's site", "site": ["Bi", "3a", 0, 0, 0]}, "method": {"name": "DD-RSH-CAM supercell at one k-point, with the atoms held where r²SCAN+rVV10 left them after a search in PBEsol, and corrected for its size", "program": "VASP 6.6.1, with our DFT code for the band gap and the permittivities, and pydefect 0.10.1 for the correction", "known_error": "This sort of defect wasn't checked systematically, but donors' levels deeper than 0.1 eV were 0.4 eV from measured ones on average, and anion vacancies' 0.2 eV."}, "notes": ["Charges from +1 to −1 were calculated, in a supercell of 50 atoms whose images lie 10.9 Å apart. There, at one mean-value k-point, away from Γ, VASP relaxed twelve defect structures with PBEsol, and then, with r²SCAN+rVV10, the best at each charge that the defect held. A relaxation stops, often at its first step in the second functional, once it is predicted to gain under 4 meV more in the first or 8 meV in the second, and that gain is counted. One that runs out of steps may have up to 50 meV left. The size correction (after Kumagai and Oba) uses a static permittivity of 14 to 89 by axis. Of two sites it is on the one that is lowest at a charge of +1, by 0.30 eV in PBEsol. Its other charges were started only there, and on another site its levels may differ.", "VASP then ran DD-RSH-CAM on four of the defect's structures and on the perfect cell, with the atoms held. Those are the states that were stable in r²SCAN or might become so, and the hybrid hasn't tested any other charge. The valence-band top is the perfect cell's highest level, moved by r²SCAN's step from its k-point to the true top, and the gap of 1.1 eV is DD-RSH-CAM's by our DFT code. These values leave out spin–orbit coupling, which narrows the ground state's gap by 0.73 eV. DD-RSH-CAM's share of exact exchange falls from 100% at short range to 7% at long range, which is the inverse of the crystal's electronic permittivity, and is half way between at 0.4 Å.", "Only the nearest neighbours are listed, so longer bonds may be left out.", "A shallow level's depth isn't the hybrid's own, since the model takes its mass and permittivity from the study in r²SCAN.", "The remaining notes are on the crystal's structure and ground state.", "The ground state's two gaps alone don't show whether spin–orbit coupling has inverted the bands.", "Without spin–orbit coupling, the gap in r²SCAN+rVV10 of a compound of Pb, Bi or Po can be far wider than the real one, as it is in PbTe and Bi₂Te₃.", "With spin–orbit coupling a gap in r²SCAN+rVV10 is usually too narrow, unless the bands are inverted, so it needn't be nearer the real one than the gap without."], "caution": "Some of these results are doubtful; see the notes after them.", "structure": {"cell": {"a": 4.135, "c": 29.173}, "sites": [["Bi", "3a", 0, 0, 0], ["Bi", "3a", 0, 0, 0.2097], ["Te", "3a", 0, 0, 0.3957], ["S", "3a", 0, 0, 0.6035], ["S", "3a", 0, 0, 0.829]], "relaxed_in": "r²SCAN+rVV10", "starting_structure": "a calculated one, made by putting other elements into a structure from the Materials Project or the Crystallography Open Database and relaxing it with the learned potential PET-OMat"}, "values": {"host_band_gap_eV": 1.08, "stable_charges": [1, 0], "transition_levels": [{"charges": "+1/0", "above_valence_band_eV": 1.08, "below_conduction_band_eV": 0.0, "kind": "shallow donor"}]}, "ground_state": {"method": "r²SCAN+rVV10", "program": "our DFT code", "energy_above_hull_meV_per_atom": 21, "magnetic_order": "none"}, "notes_on_the_results": {"notes": ["As the Fermi level rises through the gap, the defect's charge goes from +1 to 0. (+1/0) is shallow: no deeper state of its electron was found, and a hydrogen-like model with a calculated band mass of 0.28 free-electron masses binds it by under 0.01 eV. No negative state was found to be stable in the gap (though the crossing (+1/−1) lies only 0.06 eV inside the conduction band).", "Counting from the valence-band top, the study from r²SCAN+rVV10's energies, in HSE06's gap of 1.2 eV, has (+1/0) shallow, under 0.01 eV from the conduction-band bottom by a hydrogen-like model.", "At a charge of +1, it has 3 Te at 2.90 Å and 3 S at 2.97 Å, where Bi had 3 Te at 3.00 Å and 3 S at 3.02 Å.", "At a charge of −1 the extra electrons spread widely from each of the search's usual starting structures that settled in PBEsol, whose conduction band lies too low. So four distorted starting structures were relaxed again at a k-point where that band lies 0.39 eV higher. None gave a settled structure with those electrons localised in the gap. A DX centre isn't ruled out."]}, "run_times": {"this_property": ["Our DFT code, r²SCAN DFPT permittivity and Born charges with their ground state (5 atoms, 200 k-points, 675-point k-mesh for the density and further k-points of its own for the field's response): 26 s on 16 vCPUs (AMD EPYC).", "Our DFT code, RPA@r²SCAN dielectric matrix at one q-point with its ground state (5 atoms, 4 k-points, 1,292 empty bands, 150 eV screening cutoff): 6 s on 16 vCPUs (AMD EPYC).", "Our DFT code, DD-RSH-CAM single point (5 atoms, 121 k-points): 53 s on 16 vCPUs (Intel Xeon).", "Our DFT code, DD-RSH-CAM's screened stand-in single point with band energies (5 atoms, 121 k-points, bands at 4 k-points): 67 s on 16 vCPUs (AMD EPYC).", "Our DFT code, r²SCAN single point, 2 runs (5 atoms): 4 s (100 k-points) and 9 s (338 k-points) on 4 vCPUs.", "Our DFT code, r²SCAN single point with band energies, 3 runs (5 atoms): from 5 s (200 k-points, bands at 7 k-points) to 20 s (200 k-points, bands at 104 k-points) on 4 vCPUs (Intel Xeon), summing to 31 s.", "Our DFT code, HSE06 single point with band energies (5 atoms, 121 k-points, bands at 4 k-points): 70 s on 16 vCPUs (Intel Xeon).", "Our DFT code, r²SCAN DFPT Γ-point phonons, permittivity and Born charges with their ground state (5 atoms, 200 k-points, 675-point k-mesh for the density and further k-points of its own for the field's response): 1.7 min on 4 vCPUs (AMD EPYC).", "pydefect, finite-size charge corrections, 13 runs: 2 to 4 s each on 4 vCPUs (AMD EPYC), summing to 42 s.", "Its runs, timed or not, include those on the perfect crystal, and the semilocal search for the defect's structures."]}}